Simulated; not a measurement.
{"formula": "NaLuS2", "space_group": "R-3m", "property": "point defect", "of": {"defect": "Cl on S's site"}, "method": {"name": "HSE06 supercell at one k-point, with the atoms held where r²SCAN left them after a search in PBEsol, and corrected for its size", "program": "VASP 6.6.1, with our DFT code for the band gap and the permittivities, and pydefect 0.10.1 for the correction"}, "notes": ["Charges from +1 to −1 were calculated, in a supercell of 48 atoms whose images lie 10.4 Å apart. There, at one mean-value k-point, away from Γ, VASP relaxed ten defect structures with PBEsol, and then, with r²SCAN, the best at each charge that the defect held. A relaxation stops, often at its first step in the second functional, once it is predicted to gain under 4 meV more in the first or 8 meV in the second, and that gain is counted. One that runs out of steps may have up to 50 meV left. The size correction (after Kumagai and Oba) uses a static permittivity of 8.2 to 14.1 by axis.", "Only the nearest neighbours are listed, so longer bonds may be left out.", "The remaining notes are on the crystal's structure and ground state.", "The gap in r²SCAN is typically 20 to 30% too narrow, by our tests."], "caution": "Some of these results are doubtful; see the notes after them.", "structure": {"cell": {"a": 3.886, "c": 19.825}, "sites": [["Na", "3a", 0, 0, 0], ["Lu", "3b", 0, 0, 0.5], ["S", "6c", 0, 0, 0.2414]], "relaxed_in": "r²SCAN", "starting_structure": "a measured one from the Crystallography Open Database"}, "values": {"host_band_gap_eV": 3.28, "stable_charges": [1, 0], "further_charges_may_be_stable": true, "transition_levels": [{"charges": "+1/0", "above_valence_band_eV": 3.23, "below_conduction_band_eV": 0.05, "kind": "shallow donor"}]}, "ground_state": {"method": "r²SCAN", "program": "our DFT code", "energy_above_hull_meV_per_atom": 0, "magnetic_order": "none"}, "notes_on_the_results": {"notes": ["VASP then ran HSE06 on two of the defect's structures and on the perfect cell, with the atoms held. Those are the states that were stable in r²SCAN or might become so, and the hybrid hasn't tested any other charge. The valence-band top is the perfect cell's highest level, moved by r²SCAN's step from its k-point to the true top, and the gap of 3.3 eV is HSE06's by our DFT code.", "As the Fermi level rises through the gap, the defect's charge goes from +1 to 0. (+1/0) is shallow: no deeper state of its electron was found, and a hydrogen-like model with a calculated band mass of 0.52 free-electron masses binds it by roughly 0.05 eV. No negative state was found to be stable in the gap.", "Counting from the valence-band top, the study from r²SCAN's energies, in the same gap, has (+1/0) shallow, about 0.05 eV from the conduction-band bottom by a hydrogen-like model.", "At a charge of +1, it has 3 Lu at 2.86 Å and 3 Na at 2.96 Å, where S had 3 Lu at 2.69 Å and 3 Na at 2.89 Å.", "In HSE06 some of the charge is in a band at a charge of 0, so that state is left out.", "At a charge of −1 the extra electrons spread widely from each of the search's usual starting structures that settled in PBEsol, whose conduction band lies too low. So four distorted starting structures were relaxed again at a k-point where that band lies 0.33 eV higher. None gave a settled structure with those electrons localised in the gap. A DX centre isn't ruled out.", "These further numbers aren't settled. A state at a charge of 0 isn't counted, since some of the charge is in a band. If it is counted, then by HSE06's own states, at +1 and 0, (+1/0) lies 0.01 eV below the conduction-band bottom. The energy of so spread an electron depends on the cell. At its one k-point, the perfect crystal's lowest empty level lies 0.28 eV above the conduction-band bottom, and the electron gains up to 0.13 eV by exchange with itself.", "A shallow level's depth isn't the hybrid's own, since the model takes its mass and permittivity from the study in r²SCAN. HSE06 often makes so wide a gap too narrow, by a few tenths of an eV or, in the widest, by over 2 eV, so levels may lie further from one edge or both than is given, and one just inside the true gap may be missed."], "on_the_method": {"known_error": "Twenty donors' levels were 0.13 eV from measured ones on average, but the eight deeper than 0.1 eV were 0.3 off and the worst 1.2."}}, "run_times": {"this_property": ["Our DFT code, r²SCAN single point (4 atoms, 108 k-points): 4 s on 4 vCPUs (Intel Xeon).", "Our DFT code, HSE06 single point (4 atoms, 108 k-points): 8 s on 16 vCPUs (AMD EPYC).", "Our DFT code, r²SCAN single point with band energies (4 atoms, 256 k-points, bands at 4 k-points): 8 s on 4 vCPUs (Intel Xeon).", "Our DFT code, r²SCAN DFPT Γ-point phonons, permittivity and Born charges with their ground state (4 atoms, 108 k-points, further k-points of its own for the field's response): 42 s on 4 vCPUs (Intel Xeon).", "pydefect, finite-size charge corrections, 10 runs: 2 to 3 s each on 4 vCPUs, summing to 22 s.", "Its runs, timed or not, include those on the perfect crystal, and the semilocal search for the defect's structures."]}}